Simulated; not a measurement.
{"title": "Next cycle's ligand exchange, on α-cristobalite SiO₂(101) with 4.9 single silanols per nm²: first BCl₃ binds at O–H and loses Cl as HCl; then H₂O replaces the grafted group's Cl with OH, releasing HCl (twice); and in this step SiH(NMe₂)₃ binds at the grafted group's O–H and loses NMe₂ as HNMe₂", "sort": "next cycle's ligand exchange", "process": "Steps of this sort occur in a precursor's half-cycle of atomic layer deposition. These molecules and this surface are one of many combinations that were calculated for comparison, and need not be a working process.", "equation": "B–O–H* + SiH(NMe₂)₃ → B–O–SiH(NMe₂)₂* + HNMe₂", "notation": "A star marks what is bound to the surface. The atoms before a grafted atom count the surface's hydrogens that its ligands have taken, and it may be bonded to more. NMe₂ is dimethylamido.", "surface": "α-cristobalite SiO₂(101) with 4.9 single silanols per nm², carrying the product of O–H* + BCl₃ → O–BCl₂* + HCl, and then of O–BCl₂* + H₂O → O–BCl(OH)* + HCl, and then of O–BCl(OH)* + H₂O → O–B(OH)₂* + HCl. Its B atom is bonded to one O of the face's own", "molecules": ["BCl₃, boron trichloride", "H₂O, water", "SiH(NMe₂)₃, tris(dimethylamino)silane (3DMAS)", "HNMe₂, dimethylamine"], "series": [{"series": "on α-cristobalite SiO₂(101) with 4.9 single silanols per nm²: first BCl₃ binds at O–H and loses Cl as HCl; then H₂O replaces the grafted group's Cl with OH, releasing HCl (twice); and in this step a precursor of Si binds at the grafted group's O–H and loses NMe₂ as HNMe₂", "what_changes": "the rest of the precursor", "here": "SiH(NMe₂)₃"}, {"series": "on α-cristobalite SiO₂(101) with 4.9 single silanols per nm², at a grafted M–OH: SiH(NMe₂)₃ binds at O–H and loses NMe₂ as HNMe₂", "what_changes": "the hydroxide or amide that is grafted beneath", "here": "B(OH)₂"}], "method": {"slab": "The slab was cut from the bulk crystal, with two sheets of tetrahedra. Its lowest layers are held at the bulk's places, and their cut bonds are capped with H. Its top was annealed with the learned potential PET-MAD-S 1.6, and r²SCAN+rVV10 then chose among several forms. The cell has r²SCAN+rVV10's own lattice constants. For this record DFT relaxed all but the 40 held atoms of the slab's 116 (BSi₃₂H₁₇O₆₆), in a periodic cell of 12.86 by 12.86 Å at 99° (1.63 nm²) that is 27.5 Å high. Any DFT that went into making the slab beforehand, as for its lattice constants, was done in our DFT code, another plane-wave PAW code.", "dft": "Plane-wave PAW DFT in VASP 6.6.1, with a cutoff of 500 eV, the Γ point alone, Gaussian smearing of 0.01 eV and a dipole correction. Each gas is one molecule in a box, at the same cutoff. The PAW datasets are VASP's B_GW, C_GW_new, H_GW, N_GW_new, O_GW_new and Si, whose projectors are applied in real space on slabs. Structures were converged on r²SCAN+rVV10's own forces, to 0.03 eV/Å unless a doubt says otherwise, by our optimiser, in which a learned potential only chooses the next point. Each energy is then a single point from a fresh start, with its total moment held at a whole number. Where a closed shell on a slab had orbitals that polarise easily, or a narrow gap, a start with opposed moments was tried too, and a triplet if that won, if the gap was narrow or, in r²SCAN+rVV10, if one atom had filled and empty levels close together. A molecule with a small gap was tried at other total moments. Other methods began from r²SCAN+rVV10's moments, and on a slab kept an open shell's total. The lowest state is given, and that search can miss a lower one. The values in HSE06-D3(BJ), rev-vdW-DF2 and RPBE are such single points on r²SCAN+rVV10's structures, and not those methods' own minima or saddles. RPBE has no dispersion term, so can put a state that dispersion binds, as it does a large adsorbed molecule, far too high. Short launches in RPBE start each run, seed its spins, and print the charges of r²SCAN+rVV10's orbitals, which they then hold still. Their energies and forces, of which VASP can warn, aren't used.", "search": "Paths were searched with the potential PET-MAD (PET-MAD-S 1.6, learned from r²SCAN without spin), with D3(BJ) added. From 10 choices of reacting atoms it relaxed 224 poses with the bonds half made, tried to climb from 33 of them to saddles, and drove the bonds from 20 other starts, and found 32 paths, repeats included. The choices were of these sorts: at an OH bonded to one B, with that group's own hydrogen; at an OH bonded to one B, whose proton is passed on by an OH bonded to one B; at an OH bonded to one B, whose proton is passed on by an OH bonded to one Si. A second learned potential made 185 further searches for saddles and relaxed 200 poses of the adsorbed gas. The path that is given began as the second potential's proposal. 7 of the lowest paths were then tried in DFT. The record gives one that runs downhill from the gas if there is one, and otherwise the lowest, preferring those without side reactions. Each saddle has a negative curvature in DFT, and was followed down on both sides. A lower path, or another reaction altogether, may exist. Any barrier between the gas and the path's start wasn't searched for in DFT.", "zero_point_terms": "They are harmonic, from the vibrations of 19 atoms at and around the reacting bonds, with all the others held. Each is for r²SCAN+rVV10's own states, and needn't suit a method whose value is between others. None is given for a value whose free molecule isn't wholly among those atoms. DFT's are from central differences of 0.03 Å, which soften the turning of an X–H, so that a free H₂'s or HF's reads up to about 200i cm⁻¹. "}, "known_errors": ["This sort of step missed our check against measurements. Against 4 measured apparent activation energies, of silanes with silica's OH and of water with Al–CH₃, with zero-point terms added, r²SCAN+rVV10 was off by 0.27 eV on average (31% of their mean size), and too low in 2. On the same structures the error was 0.26 eV (30%) in HSE06-D3(BJ), 0.28 eV (33%) in rev-vdW-DF2, 0.48 eV (56%) in RPBE. Of 5 differences over 0.3 eV between those cases, r²SCAN+rVV10 had the right sign in 3, and was off by 0.45 eV (55%) on average. One reference was measured in supercritical CO₂, and one is our slope through two measured rates. No barrier of a metal precursor, or on a nitride, was checked. As a rough test of energies, one molecule's ligand exchanges in r²SCAN+rVV10 released this share of a whole cycle's measured heat, which includes the film's condensation: 72% for Al₂O₃. These checks, and any counts of repeated searches, are from calculations in our DFT code, another code. On our DFT code's structures for 81 cases, VASP's barriers and energies differed from that code's by a mean 0.016 eV in r²SCAN+rVV10 (1.4% of their mean size), by 0.009 eV or less in HSE06-D3(BJ) and RPBE (under 1%), and by 0.031 eV in rev-vdW-DF2 (3%). In the 38 quickest of 64 cases that were repeated whole, r²SCAN+rVV10's values differed by a median 0.013 eV (1%). But three of those searches ended with another path or site, and had values up to fourfold, or 1.5 eV, apart.", "In 97 random steps of this kind, searched with one potential, a second search with twice the tries found a path more than 0.1 eV lower, or one with no barrier, in 16, where barriers averaged 0.9 eV. Three slower ones hadn't ended, and neither search can find a mechanism that wasn't among its routes.", "In our DFT code, a finer k-mesh moved barriers and reaction energies by under 0.01 eV on average (under 1%), and by 0.17 eV at most.", "Energies are electronic ones, extrapolated to no smearing, with no zero-point, thermal or entropy terms and no spin–orbit coupling. They hold for this slab and coverage, and the slab's size wasn't varied for this case."], "doubts": ["Some of these results are doubtful; see the notes after them."], "reacting_bonds": {"site_and_mechanism": "at an OH bonded to one B, whose proton is passed on by an OH bonded to one Si", "bonds_to_form": ["H101–N129", "Si117–O115", "H116–O97"], "bonds_to_break": ["O97–H101", "O115–H116"], "bonds_free_to_break_or_stay": ["Si117–N129"]}, "outcome": "Two saddles were found on the path.", "values": [{"quantity": "barrier", "definition": "The energy of saddle 2 less that of the adsorbed complex. It's the path's largest rise from a minimum to a later saddle. The path itself starts 0.05 eV above the latter, and no barrier between those two was calculated.", "eV": {"r²SCAN+rVV10": 0.4, "HSE06-D3(BJ)": 0.45, "rev-vdW-DF2": 0.37, "RPBE": 0.63}, "agreement": "The slab's 3 methods with dispersion span 0.08 eV, or 20% of r²SCAN+rVV10's value.", "zero_point_term_to_add_eV": {"r²SCAN+rVV10": 0.09}}, {"quantity": "saddle's energy from the gas", "definition": "The energy of saddle 2 less that of the reactants apart. It's negative where the saddle lies below the gas's level.", "eV": {"r²SCAN+rVV10": -0.52, "HSE06-D3(BJ)": -0.42, "rev-vdW-DF2": -0.49, "RPBE": 0.74}, "agreement": "The slab's 3 methods with dispersion agree on the sign, and span 0.10 eV, or 19% of r²SCAN+rVV10's value. RPBE, without dispersion, has the opposite sign to r²SCAN+rVV10."}, {"quantity": "reverse barrier", "definition": "The energy of saddle 2 less that of the path's end. It's the largest such rise on the way back from the path's end.", "eV": {"r²SCAN+rVV10": 0.04, "HSE06-D3(BJ)": 0.03, "rev-vdW-DF2": 0.01, "RPBE": 0.03}, "agreement": "The slab's 3 methods with dispersion span 0.03 eV.", "zero_point_term_to_add_eV": {"r²SCAN+rVV10": -0.02}}, {"quantity": "largest rise", "definition": "Each method's own largest rise from one state to a later one, between the reactants and the products, among the states that it calculated. In r²SCAN+rVV10 it's from the adsorbed complex to saddle 2.", "eV": {"r²SCAN+rVV10": 0.4, "HSE06-D3(BJ)": 0.45, "rev-vdW-DF2": 0.37, "RPBE": 0.74}, "agreement": "The slab's 3 methods with dispersion span 0.08 eV, or 20% of r²SCAN+rVV10's value.", "zero_point_term_to_add_eV": {"r²SCAN+rVV10": 0.09}}, {"quantity": "adsorption energy", "definition": "The energy of the adsorbed complex less that of the reactants apart. It's negative where the gas binds, before it reacts. Only places near the reacting sites were searched.", "eV": {"r²SCAN+rVV10": -0.92, "HSE06-D3(BJ)": -0.87, "rev-vdW-DF2": -0.86, "RPBE": 0.11}, "agreement": "The slab's 3 methods with dispersion agree on the sign, and span 0.06 eV, or 7% of r²SCAN+rVV10's value. RPBE, without dispersion, has the opposite sign to r²SCAN+rVV10."}, {"quantity": "reaction energy", "definition": "The energy of the products apart less that of the reactants apart. It's negative where the step releases energy. The surface after was relaxed from this path's end, and may not be in its lowest form.", "eV": {"r²SCAN+rVV10": -0.95, "HSE06-D3(BJ)": -0.95, "rev-vdW-DF2": -0.87, "RPBE": -0.21}, "agreement": "The slab's 3 methods with dispersion agree on the sign, and span 0.08 eV, or 8% of r²SCAN+rVV10's value. RPBE, without dispersion, has the same sign as r²SCAN+rVV10."}, {"quantity": "reaction energy before anything leaves", "definition": "The energy of the path's end less that of the reactants apart.", "eV": {"r²SCAN+rVV10": -0.56, "HSE06-D3(BJ)": -0.45, "rev-vdW-DF2": -0.5, "RPBE": 0.71}, "agreement": "The slab's 3 methods with dispersion agree on the sign, and span 0.11 eV, or 20% of r²SCAN+rVV10's value. RPBE, without dispersion, has the opposite sign to r²SCAN+rVV10."}, {"quantity": "desorption energy of what leaves", "definition": "The energy of the products apart less that of the path's end. It includes the surface's relaxation afterwards, and no barrier to it was searched for.", "eV": {"r²SCAN+rVV10": -0.39, "HSE06-D3(BJ)": -0.5, "rev-vdW-DF2": -0.36, "RPBE": -0.92}, "agreement": "The slab's 3 methods with dispersion agree on the sign, and span 0.14 eV, or 36% of r²SCAN+rVV10's value. RPBE, without dispersion, has the same sign as r²SCAN+rVV10.", "zero_point_term_to_add_eV": {"r²SCAN+rVV10": -0.13}}], "notes": ["Where two minima follow each other on the path, the saddle between them wasn't located. They can differ in conformation or in bonding.", "A separate search over sites and conformers found no product of this equation alone that lies more than 0.05 eV below this path's.", "No rate is given, since the barrier or the vibrations that were calculated don't support one.", "HSE06-D3(BJ)'s exact exchange is on VASP's coarser grid (PRECFOCK = Fast). "], "states": {"about": "All of these are r²SCAN+rVV10's, unless a key names another method. An atom's number is its place in the cell, and a bonded neighbour is any atom within about 1.3 times the sum of the covalent radii, which at a saddle can be a mere contact. Energies count from the surface before the step, with any arriving gas far away. An imaginary wavenumber is from DFT's curvature along a direction that the optimiser's model gave, so its size is roughly a lower limit. Stiff vibrations are the harmonic ones above 1300 cm⁻¹, of the atoms around the reacting bonds alone. A slab's gap and edges are those of the whole thin slab at its k-points, surface states and underside included, so they aren't the material's own. Where a molecule has no bound empty level, its LUMO is a state of its box. The dipole is the whole cell's, and is positive where its positive end is on top. Bader's charges are from VASP's smooth valence density, in basins that critic2 found, and in tests lay up to 0.23 e from those of our DFT code (about 6% of Si's, and 10% of H's). ", "in_order": [{"state": "the surface before the step", "is": "a minimum", "lengths_Å": {"H116–O97": 2.59, "O97–H101": 0.97, "O115–H116": 0.97}, "stiff_vibrations_per_cm": [1313, 3730, 3771], "bonded_neighbours_Å": {"O97": "H101 0.97, Si73 1.63", "H101": "O97 0.97", "O115": "H116 0.97, B111 1.37", "H116": "O115 0.97"}, "bader_charges_e": {"O97": -1.49, "H101": 0.69, "O115": -1.46, "H116": 0.68}, "gap_eV": {"r²SCAN+rVV10": 6.63, "HSE06-D3(BJ)": 7.7}, "band_edges_from_the_vacuum_eV": {"r²SCAN+rVV10": {"highest_filled": -8.05, "lowest_empty": -1.42}, "HSE06-D3(BJ)": {"highest_filled": -8.98, "lowest_empty": -1.28}}, "dipole_e_Å": 0.03}, {"state": "the arriving gas", "is": "a molecule of SiC₆H₁₉N₃", "lengths_Å": {"Si117–N129": 1.72}, "bonded_neighbours_Å": {"Si117": "H118 1.49, N120 1.71, N138 1.72, N129 1.72", "N129": "C130 1.45, C128 1.45, Si117 1.72"}, "bader_charges_e": {"Si117": 2.98, "N129": -1.56}, "homo_lumo_gap_eV": {"r²SCAN+rVV10": 4.68, "HSE06-D3(BJ)": 5.06}}, {"state": "the adsorbed complex", "is": "a minimum off the path, the lowest that was found with the gas whole, which may lie at another site", "energy_eV": -0.92, "lengths_Å": {"Si117–N129": 1.71, "N120–H114": 1.71, "Si117–H114": 2.66}, "bonded_neighbours_Å": {"H114": "O112 1.02", "Si117": "H118 1.49, N138 1.70, N129 1.71, N120 1.76", "N120": "C121 1.46, C119 1.47, Si117 1.76", "N129": "C128 1.45, C130 1.45, Si117 1.71"}, "bader_charges_e": {"H114": 0.65, "Si117": 2.97, "N120": -1.51, "N129": -1.57, "sum over the atoms from the gas": 0.09}, "gap_eV": {"r²SCAN+rVV10": 3.97, "HSE06-D3(BJ)": 4.81}, "dipole_e_Å": 0.36}, {"state": "the path's start", "is": "a minimum", "energy_eV": -0.87, "lengths_Å": {"H101–N129": 1.59, "Si117–O115": 4.34, "H116–O97": 2.21, "O97–H101": 1.03, "O115–H116": 0.97, "Si117–N129": 1.77}}, {"state": "saddle 1", "is": "a saddle", "energy_eV": -0.58, "lengths_Å": {"H101–N129": 1.07, "Si117–O115": 4.52, "H116–O97": 1.13, "O97–H101": 1.6, "O115–H116": 1.33, "Si117–N129": 1.85}, "angles_deg": {"O97–H101–N129": 165, "Si117–N129–H101": 113, "H116–O115–Si117": 65, "N129–Si117–O115": 57, "H101–O97–H116": 104, "O115–H116–O97": 166}, "bonded_neighbours_Å": {"O97": "H116 1.13, Si73 1.61", "H101": "N129 1.07", "O115": "B111 1.34", "H116": "O97 1.13", "Si117": "H118 1.48, N138 1.68, N120 1.69, N129 1.85", "N129": "H101 1.07, C130 1.49, C128 1.49, Si117 1.85"}, "bader_charges_e": {"O97": -1.52, "H101": 0.55, "O115": -1.52, "H116": 0.69, "Si117": 2.95, "N129": -1.43}, "gap_eV": {"r²SCAN+rVV10": 4.93, "HSE06-D3(BJ)": 5.47}, "dipole_e_Å": 1.03}, {"state": "intermediate 1", "is": "a minimum", "energy_eV": -0.59, "lengths_Å": {"H101–N129": 1.06, "Si117–O115": 4.58, "H116–O97": 1.05, "O97–H101": 1.63, "O115–H116": 1.49, "Si117–N129": 1.85}}, {"state": "intermediate 2", "is": "a minimum", "energy_eV": -0.59, "lengths_Å": {"H101–N129": 1.04, "Si117–O115": 2.93, "H116–O97": 1.01, "O97–H101": 1.7, "O115–H116": 1.67, "Si117–N129": 1.86}}, {"state": "saddle 2", "is": "a saddle", "energy_eV": -0.52, "lengths_Å": {"H101–N129": 1.03, "Si117–O115": 2.28, "H116–O97": 0.98, "O97–H101": 1.78, "O115–H116": 2.02, "Si117–N129": 1.88}, "angles_deg": {"O97–H101–N129": 162, "Si117–N129–H101": 110, "H116–O115–Si117": 111, "N129–Si117–O115": 81, "H101–O97–H116": 80, "O115–H116–O97": 141}, "bonded_neighbours_Å": {"O97": "H116 0.98, Si73 1.64", "H101": "N129 1.03", "O115": "B111 1.34, Si117 2.28", "H116": "O97 0.98", "Si117": "H118 1.48, N138 1.71, N120 1.74, N129 1.88, O115 2.28", "N129": "H101 1.03, C130 1.49, C128 1.49, Si117 1.88"}, "bader_charges_e": {"O97": -1.5, "H101": 0.55, "O115": -1.55, "H116": 0.68, "Si117": 2.95, "N129": -1.4}, "gap_eV": {"r²SCAN+rVV10": 4.44, "HSE06-D3(BJ)": 5.13}, "dipole_e_Å": 0.7}, {"state": "the path's end", "is": "a minimum", "energy_eV": -0.56, "lengths_Å": {"H101–N129": 1.02, "Si117–O115": 1.94, "H116–O97": 0.97, "O97–H101": 1.97, "O115–H116": 2.36, "Si117–N129": 1.93}, "bonded_neighbours_Å": {"O97": "H116 0.97, Si73 1.64", "H101": "N129 1.02", "O115": "B111 1.35, Si117 1.94", "H116": "O97 0.97", "Si117": "H118 1.50, N138 1.73, N120 1.77, N129 1.93, O115 1.94", "N129": "H101 1.02, C130 1.49, C128 1.49, Si117 1.93"}, "bader_charges_e": {"O97": -1.47, "H101": 0.51, "O115": -1.59, "H116": 0.66, "Si117": 2.99, "N129": -1.36}, "gap_eV": {"r²SCAN+rVV10": 3.9, "HSE06-D3(BJ)": 4.72}, "dipole_e_Å": 0.39}, {"state": "the surface after the step", "is": "a minimum", "lengths_Å": {"Si117–O115": 1.63, "H116–O97": 1.01, "O115–H116": 2.87}, "stiff_vibrations_per_cm": [1367, 2178, 2902], "bonded_neighbours_Å": {"O97": "H116 1.01, Si73 1.62", "O115": "B111 1.36, Si117 1.63", "H116": "O97 1.01", "Si117": "H118 1.49, O115 1.63, N138 1.69, N120 1.75"}, "bader_charges_e": {"O97": -1.51, "O115": -1.64, "H116": 0.67, "Si117": 3.02}, "gap_eV": {"r²SCAN+rVV10": 4.38, "HSE06-D3(BJ)": 5.18}, "band_edges_from_the_vacuum_eV": {"r²SCAN+rVV10": {"highest_filled": -5.35, "lowest_empty": -0.97}, "HSE06-D3(BJ)": {"highest_filled": -6.01, "lowest_empty": -0.84}}, "dipole_e_Å": 0.45}, {"state": "the leaving gas", "is": "a molecule of C₂H₇N", "lengths_Å": {"H101–N129": 1.01}, "bonded_neighbours_Å": {"H101": "N129 1.01", "N129": "H101 1.01, C130 1.45, C128 1.45"}, "bader_charges_e": {"H101": 0.39, "N129": -1.14}, "homo_lumo_gap_eV": {"r²SCAN+rVV10": 5.13, "HSE06-D3(BJ)": 5.61}}]}, "structures": {"about": "Positions in Å of the reacting groups and the atoms that hold them, with the vacuum along +z. The slab is periodic in its plane, so two bonded atoms may be printed a cell apart. The minima and saddles are r²SCAN+rVV10's.", "the path's start": "Si73 4.84 7.42 12.40; O97 4.70 8.12 13.84; H101 4.86 7.64 14.74; B111 2.15 11.24 14.75; O115 3.04 10.25 15.06; H116 3.07 9.47 14.47; Si117 4.08 6.72 17.37; H118 3.46 8.05 17.64; C119 4.80 7.04 20.04; N120 4.66 6.18 18.88; C121 5.15 4.84 19.10; H122 4.25 6.64 20.90; H123 4.42 8.04 19.82; H124 5.86 7.14 20.34; H125 4.99 4.23 18.21; H126 4.63 4.36 19.94; H127 6.23 4.83 19.34; C128 6.15 8.23 16.55; N129 5.32 7.08 16.16; C130 6.17 5.93 15.80; H131 5.51 9.08 16.79; H132 6.80 8.51 15.72; H133 6.78 8.00 17.42; H134 6.78 6.18 14.92; H135 5.56 5.06 15.55; H136 6.86 5.66 16.61; C137 2.14 4.77 17.53; N138 3.10 5.49 16.71; C139 2.71 5.47 15.30; H140 2.41 4.85 18.59; H141 2.13 3.71 17.26; H142 1.12 5.16 17.41; H143 1.78 6.03 15.12; H144 3.49 5.89 14.67; H145 2.54 4.43 14.99", "saddle 1": "Si73 4.76 7.49 12.37; O97 4.54 8.16 13.82; H101 4.91 7.45 15.20; B111 2.41 11.01 14.68; O115 3.37 10.08 14.75; H116 3.91 9.04 14.13; Si117 4.20 6.49 17.37; H118 3.69 7.77 17.90; C119 5.31 6.33 19.90; N120 5.05 5.71 18.61; C121 5.61 4.37 18.50; H122 4.88 5.74 20.71; H123 4.87 7.33 19.94; H124 6.39 6.43 20.08; H125 5.37 3.93 17.53; H126 5.20 3.72 19.28; H127 6.70 4.39 18.61; C128 6.17 8.28 16.56; N129 5.39 7.10 16.09; C130 6.31 6.02 15.62; H131 5.47 9.10 16.74; H132 6.88 8.56 15.79; H133 6.70 8.02 17.48; H134 6.89 6.39 14.78; H135 5.72 5.16 15.29; H136 6.98 5.73 16.43; C137 2.54 4.28 17.14; N138 3.16 5.45 16.55; C139 2.52 5.85 15.30; H140 2.99 4.05 18.11; H141 2.67 3.41 16.48; H142 1.47 4.44 17.29; H143 1.44 5.92 15.43; H144 2.87 6.82 14.95; H145 2.72 5.12 14.50", "saddle 2": "Si73 4.82 7.41 12.29; O97 4.61 8.15 13.74; H101 4.94 8.80 15.36; B111 2.24 11.16 14.80; O115 3.18 10.23 15.04; H116 3.92 8.84 13.78; Si117 3.62 9.69 17.21; H118 3.83 11.15 17.16; C119 4.65 10.59 19.65; N120 4.04 9.52 18.89; C121 3.84 8.33 19.69; H122 4.04 10.85 20.53; H123 4.77 11.48 19.04; H124 5.65 10.30 20.03; H125 3.38 7.54 19.11; H126 3.20 8.54 20.56; H127 4.80 7.95 20.10; C128 6.33 9.67 16.58; N129 5.09 8.86 16.38; C130 5.31 7.46 16.82; H131 6.19 10.66 16.17; H132 7.15 9.18 16.04; H133 6.55 9.71 17.65; H134 6.10 7.02 16.21; H135 4.39 6.89 16.71; H136 5.62 7.47 17.87; C137 1.16 8.82 18.05; N138 2.25 8.68 17.09; C139 1.82 7.94 15.91; H140 1.48 9.42 18.90; H141 0.84 7.83 18.42; H142 0.29 9.30 17.59; H143 1.07 8.48 15.32; H144 2.66 7.71 15.26; H145 1.36 6.99 16.23", "the path's end": "Si73 4.84 7.40 12.29; O97 4.63 8.14 13.74; H101 4.92 9.17 15.39; B111 2.11 11.28 14.89; O115 3.03 10.35 15.25; H116 3.88 8.77 13.73; Si117 3.33 9.89 17.12; H118 3.47 11.37 17.30; C119 4.23 10.68 19.68; N120 3.74 9.63 18.82; C121 3.66 8.38 19.54; H122 3.58 10.82 20.56; H123 4.28 11.63 19.15; H124 5.24 10.47 20.07; H125 3.26 7.59 18.91; H126 2.99 8.47 20.42; H127 4.64 8.06 19.93; C128 6.14 9.93 16.82; N129 4.95 9.13 16.41; C130 5.16 7.70 16.73; H131 6.01 10.97 16.52; H132 7.03 9.53 16.33; H133 6.24 9.86 17.91; H134 6.01 7.33 16.15; H135 4.27 7.14 16.47; H136 5.37 7.60 17.80; C137 0.99 8.73 18.10; N138 1.97 8.81 17.03; C139 1.50 8.14 15.84; H140 1.30 9.32 18.96; H141 0.83 7.69 18.42; H142 0.02 9.12 17.75; H143 0.68 8.68 15.34; H144 2.29 7.99 15.11; H145 1.12 7.14 16.11"}, "notes_on_the_results": {"doubts": ["The products apart lie below the path's end, so the surface or the molecule has rearranged, and the desorption energy is no plain binding energy.", "At the path's end what is to leave is still bonded to an overfull atom (Si117–N129). No sound way on from there was found, so a higher saddle may follow."]}, "run_times": ["search for the lowest product with the learned potential PET-MAD and D3(BJ), 4 runs (116 to 145 atoms): 471 to 558 s each on 16 vCPUs (AMD EPYC, Intel Xeon).", "first guesses at the step's saddles with the learned potential PET-MAD and D3(BJ), 4 runs (116 to 145 atoms): 339 to 593 s each on 16 vCPUs (AMD EPYC).", "relaxations with a learned potential, and not DFT, 5 runs (114 to 145 atoms): 33 to 71 s each on one shared H100.", "checks of the proposed structures with the learned potential PET-MAD and D3(BJ), 5 runs (116 to 145 atoms): 45 to 312 s each on 8 vCPUs (AMD EPYC, Intel Xeon).", "r²SCAN+rVV10 relaxation in VASP, with the learned potential PET-MAD choosing the steps, 25 runs (112 to 145 atoms): 230 to 2,037 s each on 32 vCPUs (AMD EPYC, Intel Xeon).", "r²SCAN+rVV10 single point in VASP, after a rough start in RPBE, 31 runs (112 to 145 atoms): 189 to 1,094 s each on 32 vCPUs (AMD EPYC, Intel Xeon).", "r²SCAN+rVV10 relaxation of a molecule in VASP, with the learned potential PET-MAD choosing the steps, 5 runs (3 to 29 atoms): 92 to 1,168 s each on 8 vCPUs (AMD EPYC, Intel Xeon).", "r²SCAN+rVV10 single point of a molecule in VASP, after a rough start in RPBE, 5 runs (3 to 29 atoms): 86 to 243 s each on 8 vCPUs (AMD EPYC, Intel Xeon).", "search for the step's paths with the learned potential PET-MAD and D3(BJ) (145 atoms): 7,071 s on 16 vCPUs (AMD EPYC).", "searches for saddles and their ends with a learned potential, and not DFT, 3 runs (145 atoms): 46 to 468 s each on one shared H100.", "turning groups about their bonds, with no energies: 3 s on 4 vCPUs (Intel Xeon).", "r²SCAN+rVV10 search for saddles and their ends in VASP, with the learned potential PET-MAD choosing the steps, 2 runs (145 atoms): 15,218 to 22,019 s each on 32 vCPUs (AMD EPYC).", "rev-vdW-DF2 single point of a molecule in VASP, after a rough start in RPBE, 2 runs (10 to 29 atoms): 49 to 4,608 s each on 8 vCPUs (AMD EPYC).", "RPBE single point of a molecule in VASP, after a rough start in RPBE, 2 runs (10 to 29 atoms): 40 to 1,524 s each on 8 vCPUs (AMD EPYC).", "HSE06-D3(BJ) single point of a molecule in VASP, after a rough start in RPBE, 2 runs (10 to 29 atoms): 54 to 166 s each on 8 vCPUs (Intel Xeon).", "rev-vdW-DF2 single point in VASP, after a rough start in RPBE, 6 runs (116 to 145 atoms): 242 to 395 s each on 16 vCPUs (AMD EPYC, Intel Xeon).", "RPBE single point in VASP, after a rough start in RPBE, 6 runs (116 to 145 atoms): 150 to 233 s each on 16 vCPUs (AMD EPYC).", "HSE06-D3(BJ) single point in VASP, after a rough start in RPBE, 6 runs (116 to 145 atoms): 405 to 726 s each on 32 vCPUs (AMD EPYC, Intel Xeon).", "r²SCAN+rVV10 force constants by finite differences in VASP, 6 runs (116 to 145 atoms): 3,750 to 16,532 s each on 32 vCPUs (AMD EPYC).", "r²SCAN+rVV10 force constants by finite differences in VASP, 2 runs (10 to 29 atoms): 2,364 to 5,513 s each on 8 vCPUs (AMD EPYC)."]}